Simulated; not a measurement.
{"formula": "NiRh3Ga4", "space_group": "Fmmm", "property": "orbital make-up of the electronic states", "method": {"name": "r²SCAN, with Löwdin's projections of the states", "program": "our DFT code", "known_error": "In our tests on 61 crystals, our DFT code and VASP agreed within 0.05 eV on a centre and 1 point on a share nine times in ten, but another choice of orbitals often changes a share by 10 to 60% of itself, and typically moves a centre by 0.1 eV, or by 0.3 for an early metal's d and 0.7 for a metal's p."}, "notes": ["Our DFT code projects the states on free atoms' orbitals, made orthogonal by Löwdin's method, and our own script averages over energy, so counts and shares are approximate.", "A shell's centre is the mean energy of the middle 80% of its filled states, over all its element's atoms, and its marks are the means around their 10% and 90% points. Its count includes its share of the bonds, so a formally empty shell has one too.", "Energies are from the Fermi level, and states are counted down to −12 eV, or −17 for Ga 4s and Ga 4p. A shell may have gaps between its marks, so its centre is a mean and needn't be a level. Weight in a distant band can pull a mark far out, and the centre too.", "Densities of states are of both spins, and are converged to about 5%, except beside narrow peaks and in dips. Those at the Fermi level are averaged over about 0.1 eV, so beside a steep edge they take in its tail.", "The rest of the states lies in shells that aren't named, such as most elements' outer s, or in no orbital, as between the atoms. Most metals' empty p shells aren't projected on, so their neighbours' counts and shares take in part of that weight."], "values": {"filled_shells": {"Ni 3d": {"electrons_per_atom": 8.9, "centre_eV": -2.19, "lower_mark_eV": -3.8, "upper_mark_eV": -1.2}, "Rh 4d": {"electrons_per_atom": 8.4, "centre_eV": -3.11, "lower_mark_eV": -5.7, "upper_mark_eV": -1.4}, "Ga 4s": {"electrons_per_atom": 1.0, "centre_eV": -8.14, "lower_mark_eV": -10.5, "upper_mark_eV": -4.8}, "Ga 4p": {"electrons_per_atom": 2.1, "centre_eV": -4.81, "lower_mark_eV": -9.0, "upper_mark_eV": -1.6}}, "states_at_the_fermi_level_per_eV_per_atom": 0.37, "mean_states_per_eV_per_atom_in_ranges_from_the_fermi_level": {"−1.5 to 0 eV": 0.41, "−0.3 to 0 eV": 0.35, "0 to 0.3 eV": 0.38, "0 to 1.5 eV": 0.4}, "shares_at_the_fermi_level_percent": {"Rh 4d": 45, "Ga 4p": 26, "Ni 3d": 18, "Ga 4s": 6, "the rest": 6}, "states_at_the_fermi_level_per_eV_per_atom_of_its_element": {"Ni 3d": 0.52, "Rh 4d": 0.44, "Ga 4s": 0.047, "Ga 4p": 0.19}}, "structure": {"cell": {"a": 5.786, "b": 6.376, "c": 11.476}, "sites": [["Ni", "4a", 0, 0, 0], ["Rh", "4b", 0, 0, 0.5], ["Rh", "8i", 0, 0, 0.2462], ["Ga", "16j", 0.25, 0.25, 0.1231]], "relaxed_in": "r²SCAN", "starting_structure": "a calculated one from the Alexandria database"}, "ground_state": {"method": "r²SCAN", "program": "our DFT code", "energy_above_hull_meV_per_atom": 44, "magnetic_order": "none"}, "notes_on_the_results": {"notes": ["Within 1.5 eV of the Fermi level the density of states, per eV and atom and averaged over about 0.1 eV, is highest (1.06) at the lower end of that range. Within 1.5 eV of the Fermi level it is lowest (0.29) at the upper end of that range."]}, "run_times": {"this_property": ["Our DFT code, r²SCAN single point with density of states (8 atoms, 9×9×9 k-mesh, 16×16×16 k-mesh for the density of states): 29 s on 16 vCPUs (AMD EPYC)."]}}